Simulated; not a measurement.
{"formula": "ZrCu4Zn8", "space_group": "I4/mmm", "property": "electric field gradients and quadrupole couplings", "method": {"name": "r²SCAN", "program": "dft", "known_error": "In our tests on 74 crystals, 83 quadrupole couplings of various elements lay typically 10% from the measured ones, and within 25% four times in five, though small ones can be far off."}, "notes": ["The gradients are for atoms at rest. Vzz is the tensor's principal value of largest size. A coupling is the size of eQVzz/h, for the isotope's tabulated quadrupole moment Q (Stone, IAEA, INDC(NDS)-0833, 2021). A site's number counts its element's sites in the structure's order."], "caution": "Some of these results are doubtful; see the notes after them.", "values": {"sites": {"Zr": {"Vzz_1e21_V_per_m2": 4.06, "asymmetry": 0.0, "isotope": "91Zr", "quadrupole_coupling_size_MHz": 17.3, "highest_NQR_line_MHz": 5.18}, "Cu": {"Vzz_1e21_V_per_m2": 1.79, "asymmetry": 0.88, "Vzz_axis": "at right angles to c", "isotope": "63Cu", "quadrupole_coupling_size_MHz": 9.52, "highest_NQR_line_MHz": 5.34}, "Zn1": {"Vzz_1e21_V_per_m2": 2.81, "asymmetry": 0.37, "isotope": "67Zn", "quadrupole_coupling_size_MHz": 8.29, "highest_NQR_line_MHz": 2.42}, "Zn2": {"Vzz_1e21_V_per_m2": 3.56, "asymmetry": 0.87, "isotope": "67Zn", "quadrupole_coupling_size_MHz": 10.5, "highest_NQR_line_MHz": 2.83}}}, "structure": {"cell": {"a": 8.563, "c": 4.86}, "sites": [["Zr", "2a", 0, 0, 0], ["Cu", "8f", 0.25, 0.25, 0.25], ["Zn", "8i", 0.3459, 0, 0], ["Zn", "8j", 0.2853, 0.5, 0]], "relaxed_in": "r²SCAN", "starting_structure": "a calculated one from the Alexandria database"}, "ground_state": {"method": "r²SCAN", "program": "dft", "energy_above_hull_meV_per_atom": 0, "magnetic_order": "none"}, "notes_on_the_results": {"notes": ["At Cu, a coarser mesh of k-points changes the gradient by 8%.", "By Löwdin's projections, Cu's d orbitals hold 9.80 electrons, and dxy + dx²−y² − (dxz + dyz)/2 − dz² is −0.02, with z along the axis of Vzz. These counts move charge from anions to cations, so they compare only between sites with like neighbours, and to about 0.03 electron. A positive imbalance makes Vzz more positive, but uneven p orbitals, which aren't counted, often outweigh it.", "At Zr, Zn1 and Zn2, a coarser mesh of k-points may change the gradient by up to a quarter, or by 0.04 × 10²¹ V/m² where it is small.", "Where the asymmetry is near 1, Vzz's sign and axis say little."]}, "run_times": {"this_property": ["r²SCAN single point with electric field gradients (13 atoms, 1,215 k-points): 10 s on 16 vCPUs (AMD EPYC).", "r²SCAN single point with electric field gradients (13 atoms, 500 k-points): 26 s on 4 vCPUs (AMD EPYC).", "r²SCAN single point (13 atoms, 500 k-points): 42 s on 4 vCPUs (AMD EPYC).", "Together these used 7.2 vCPU-minutes."]}}